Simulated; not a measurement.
{"material": "amorphous SiO₂/largely crystalline HfO₂ with an oxide layer of 50% Li and 50% Nb", "family": "dipole layers between amorphous silica and largely crystalline hafnia", "design": {"dopant": "Li", "codopant": "Nb", "share": 50}, "added_cations_1e14_per_cm2": {"Li": 3.63, "Nb": 3.63}, "method": "Learned potentials made this structure. NEP89 quenched the two films, and PET-MAD relaxed them, and then, with every mass set to 25 u, melted the middle of the stack at 5000 K, held it at 3200 K for 4.5 ps, cooled it to 1400 K in 9 ps and then to 100 K, and relaxed it. r²SCAN at 500 eV (PAW, Γ point, dipole correction) then relaxed it for up to 12 steps, towards 0.12 eV/Å. Atoms tagged 0 stayed where the potentials put them, and those tagged 2 moved as one body. The undoped stacks' and crystalline oxides' values were calculated beforehand in the DFT code, with the same PAW files. A threshold shift is the vacuum step of a blank, which is the same stack with a layer of HfO₂, less this stack's.", "check_against_measurements": "This method missed its check: for six elements, differences between mean shifts were 0.32 V off, where 0.25 was allowed and predicting no change gives 0.44. That supports a large change's direction, and not its size. The other quantities are unchecked. No measured shift was compared for Li. No measured shift was compared for Nb.", "limits": "There is no silicon channel, gate metal or fixed charge, and the layer was put at the interface by hand. The potentials have no explicit long-range electrostatics. PET-MAD's energies favour large dipoles more than r²SCAN's do, so it probably exaggerates differences between layers. The slab's free faces can set its gap. The melt's height is fixed by an assumed volume for each oxide, which the added thickness mostly repeats.", "note": "This is one small glass. Its step scatters from glass to glass by 0.6 to 1.2 V, depending on the layer, so only the mean of many is a prediction. A state's shares are as the DFT code divides it among the atoms, and another division would give other shares.", "zero_of_the_shifts": "The blank only adds HfO₂ to HfO₂, which should shift nothing, yet its vacuum step lies 0.26 ± 0.05 V from that of the stack with no layer, for an unknown cause. So the zero of these shifts is unsure by about that much, and those from the blank were mostly more negative than the measured ones.", "threshold_shift_of_all_cells_V": {"mean": -0.575, "standard_error": 0.079, "cells": 125, "mean_from_the_stack_with_no_layer": -0.315}, "r2SCAN": {"vacuum_step_hafnia_less_silica_eV": 0.069, "slab_gap_eV": 3.598, "highest_filled_state_shares": {"O": 0.94, "Si": 0.0, "Hf": 0.04, "Nb": 0.01, "Li": 0.0}, "lowest_empty_state_shares": {"O": 0.31, "Si": 0.03, "Hf": 0.0, "Nb": 0.65, "Li": 0.0}, "threshold_shift_V": -1.085, "largest_force_left_eV_per_angstrom": 0.88, "dopants": {"Li": {"effective_coordination_number": 3.63, "oxygen_bond_angstrom": 2.066, "share_of_its_oxygens_on_Si": 0.6, "share_of_its_oxygens_on_Hf": 0.47}, "Nb": {"effective_coordination_number": 4.57, "oxygen_bond_angstrom": 1.905, "share_of_its_oxygens_on_Si": 0.53, "share_of_its_oxygens_on_Hf": 0.47}}, "Si_O_Si_bridges": 40, "oxygens_on_one_Si": 17, "O_O_bonds": 0}, "structure_from_the_learned_potentials": {"cell_angstrom": [10.5, 10.5, 29.0], "elements": "O Si O O O Si Si Si Si O O Si O O O O Si O O O O O O Si O Si O O O O O Si O O O O Si O O Si O O Si O Si Si O O O Si Si Si Si O Si Si O Si O O O Si Si O O O O O O O O O O Hf O O O Hf Hf Hf O O O Hf O O O O Hf Hf Hf Hf O Hf Hf O O O O O Hf Hf O O O Hf Hf Hf O O O O O O O Hf O O O O O O O Hf O O Hf Hf Hf O O Hf O O O O Hf O O O O O O Hf Nb O O O O O Li O O Nb Nb Nb O O O Li Li Li O O", "tags": "10011101111111000001100011010111011110101011100001010001110100000111000122221112212121111111212211222121222122221112111221121212211122112211221211111111111111111111", "positions_angstrom": [[2.36, 9.582, 12.424], [4.524, 10.298, 6.05], [1.972, 4.996, 6.596], [3.319, 10.457, 10.057], [1.864, 3.265, 10.308], [4.828, 3.646, 14.133], [3.104, 3.962, 7.166], [9.535, 4.717, 14.362], [6.262, 7.818, 10.493], [1.194, 8.87, 10.073], [7.016, 3.916, 10.97], [1.998, 9.968, 10.96], [10.183, 2.58, 11.933], [4.486, 3.045, 10.535], [4.598, 0.019, 7.688], [3.506, 0.895, 5.387], [0.924, 6.164, 7.061], [7.426, 4.479, 6.443], [9.435, 8.549, 8.76], [3.413, 7.015, 13.344], [7.205, 8.998, 11.129], [1.912, 10.171, 6.992], [0.801, 6.593, 8.63], [9.848, 1.529, 6.394], [0.532, 7.788, 13.418], [9.932, 7.01, 12.566], [3.828, 8.836, 5.826], [6.415, 1.222, 10.9], [4.62, 3.964, 6.499], [5.222, 5.049, 13.056], [3.386, 5.393, 11.173], [0.125, 7.751, 9.595], [3.237, 8.404, 8.345], [5.65, 2.712, 12.93], [5.288, 7.209, 11.6], [7.686, 9.708, 15.029], [1.234, 2.317, 11.516], [7.57, 10.186, 7.643], [7.194, 6.828, 18.072], [2.565, 8.672, 6.87], [8.302, 0.422, 12.55], [9.697, 3.078, 6.801], [5.867, 2.71, 11.336], [8.48, 7.562, 13.088], [7.384, 0.149, 16.351], [2.15, 1.126, 6.27], [9.974, 0.565, 7.708], [9.91, 5.659, 6.677], [6.497, 2.114, 7.03], [3.298, 4.115, 10.206], [7.138, 0.727, 6.46], [7.581, 0.082, 11.133], [8.919, 4.444, 7.149], [8.658, 4.427, 8.768], [4.135, 9.626, 8.973], [7.259, 4.836, 9.603], [5.415, 8.75, 9.466], [4.299, 6.151, 12.342], [6.092, 4.233, 8.645], [1.148, 0.868, 10.754], [2.488, 2.455, 7.166], [8.942, 10.105, 8.526], [6.124, 3.7, 7.102], [1.508, 7.546, 6.387], [8.492, 1.073, 5.615], [7.059, 6.461, 9.877], [8.678, 0.298, 9.954], [10.023, 7.087, 10.936], [3.309, 4.565, 8.632], [6.03, 0.002, 5.514], [0.724, 1.404, 5.537], [2.219, 2.4, 12.745], [3.672, 2.739, 21.795], [5.422, 3.856, 22.076], [0.175, 5.266, 21.594], [5.415, 5.227, 23.545], [1.966, 9.298, 19.913], [7.252, 0.118, 19.502], [7.305, 5.286, 19.451], [7.174, 1.273, 23.186], [7.172, 0.016, 21.604], [6.883, 1.742, 18.582], [1.92, 10.476, 23.558], [8.78, 2.466, 18.1], [7.169, 7.99, 21.787], [5.395, 9.638, 19.845], [2.767, 4.293, 17.524], [3.349, 4.36, 14.5], [2.301, 8.388, 14.143], [3.53, 0.119, 19.459], [0.057, 5.163, 19.47], [1.984, 2.898, 14.666], [3.66, 5.267, 21.595], [1.718, 2.647, 18.105], [8.925, 3.854, 22.079], [8.918, 5.229, 23.546], [1.911, 4.196, 19.913], [2.228, 7.521, 15.998], [8.927, 10.477, 23.556], [5.422, 10.477, 23.559], [5.419, 9.107, 22.086], [3.69, 5.091, 19.108], [3.669, 0.015, 21.602], [3.471, 9.577, 17.711], [0.174, 2.74, 21.797], [3.665, 6.518, 23.18], [1.922, 3.857, 22.083], [0.182, 0.132, 19.441], [0.173, 0.017, 21.598], [0.168, 7.991, 21.79], [5.426, 2.42, 23.606], [1.914, 7.67, 23.61], [8.99, 1.24, 19.767], [10.479, 3.842, 17.995], [3.814, 1.586, 18.077], [3.673, 1.27, 23.186], [5.459, 4.433, 19.894], [8.546, 3.435, 13.926], [0.05, 1.41, 17.874], [1.924, 2.419, 23.613], [5.42, 7.667, 23.608], [9.256, 7.825, 16.252], [7.62, 4.286, 17.637], [7.167, 6.52, 23.175], [0.399, 4.104, 14.945], [7.164, 5.266, 21.59], [1.965, 8.107, 17.88], [8.92, 9.108, 22.082], [0.174, 1.268, 23.186], [1.855, 1.36, 19.701], [4.2, 2.177, 14.888], [9.098, 7.913, 18.321], [7.176, 2.741, 21.792], [8.915, 7.67, 23.607], [8.916, 9.214, 19.932], [8.821, 3.95, 19.93], [1.918, 9.108, 22.083], [3.667, 7.99, 21.796], [8.959, 6.471, 19.787], [6.4, 7.102, 15.423], [1.918, 5.228, 23.557], [8.923, 2.42, 23.613], [8.484, 5.628, 15.171], [0.168, 6.522, 23.18], [3.92, 0.761, 16.223], [2.094, 1.776, 16.28], [0.223, 9.226, 17.979], [6.02, 4.096, 15.186], [0.251, 1.298, 14.29], [3.372, 6.996, 18.866], [7.071, 4.532, 13.083], [9.885, 5.424, 12.927], [3.172, 10.01, 15.08], [6.569, 5.4, 16.447], [8.046, 7.843, 14.929], [9.302, 1.775, 13.435], [5.031, 5.475, 17.377], [5.758, 0.333, 16.308], [8.271, 1.492, 16.257], [3.075, 5.583, 16.06], [1.82, 1.644, 9.084], [4.982, 8.18, 18.39], [0.465, 6.738, 18.34], [7.714, 9.698, 17.679]]}, "structure_after_r2SCAN": {"cell_angstrom": [10.5, 10.5, 29.0], "elements": "O Si O O O Si Si Si Si O O Si O O O O Si O O O O O O Si O Si O O O O O Si O O O O Si O O Si O O Si O Si Si O O O Si Si Si Si O Si Si O Si O O O Si Si O O O O O O O O O O Hf O O O Hf Hf Hf O O O Hf O O O O Hf Hf Hf Hf O Hf Hf O O O O O Hf Hf O O O Hf Hf Hf O O O O O O O Hf O O O O O O O Hf O O Hf Hf Hf O O Hf O O O O Hf O O O O O O Hf Nb O O O O O Li O O Nb Nb Nb O O O Li Li Li O O", "tags": "10011101111111000001100011010111011110101011100001010001110100000111000122221112212121111111212211222121222122221112111221121212211122112211221211111111111111111111", "positions_angstrom": [[2.373, 9.624, 12.334], [4.524, 10.298, 6.05], [1.972, 4.996, 6.596], [3.283, 10.514, 9.98], [1.833, 3.289, 10.288], [4.734, 3.636, 14.065], [3.104, 3.962, 7.166], [9.575, 4.627, 14.24], [6.268, 7.828, 10.525], [1.194, 8.879, 10.028], [6.975, 3.91, 10.944], [1.953, 10.018, 10.891], [10.182, 2.589, 12.013], [4.456, 3.007, 10.465], [4.598, 0.019, 7.688], [3.506, 0.895, 5.387], [0.924, 6.164, 7.061], [7.426, 4.479, 6.443], [9.435, 8.549, 8.76], [3.325, 7.022, 13.284], [7.222, 9.012, 11.131], [1.912, 10.171, 6.992], [0.801, 6.593, 8.63], [9.848, 1.529, 6.394], [0.459, 7.944, 13.366], [9.993, 6.994, 12.525], [3.828, 8.836, 5.826], [6.402, 1.206, 10.87], [4.62, 3.964, 6.499], [5.192, 5.08, 13.088], [3.422, 5.398, 11.143], [0.132, 7.757, 9.576], [3.237, 8.404, 8.345], [5.616, 2.756, 12.863], [5.302, 7.233, 11.644], [7.534, 9.447, 14.848], [1.143, 2.309, 11.472], [7.57, 10.186, 7.643], [7.172, 7.143, 18.081], [2.565, 8.672, 6.87], [8.323, 0.456, 12.542], [9.697, 3.078, 6.801], [5.832, 2.685, 11.276], [8.468, 7.375, 12.962], [7.414, 0.081, 16.022], [2.15, 1.126, 6.27], [9.974, 0.565, 7.708], [9.91, 5.659, 6.677], [6.497, 2.114, 7.03], [3.264, 4.106, 10.205], [7.138, 0.727, 6.46], [7.596, 0.102, 11.143], [8.919, 4.444, 7.149], [8.658, 4.427, 8.768], [4.135, 9.626, 8.973], [7.256, 4.843, 9.6], [5.394, 8.76, 9.505], [4.278, 6.164, 12.335], [6.092, 4.233, 8.645], [1.097, 0.88, 10.63], [2.488, 2.455, 7.166], [8.942, 10.105, 8.526], [6.124, 3.7, 7.102], [1.508, 7.546, 6.387], [8.492, 1.073, 5.615], [7.047, 6.466, 9.879], [8.675, 0.298, 9.948], [10.072, 7.052, 10.904], [3.309, 4.565, 8.632], [6.03, 0.002, 5.514], [0.724, 1.404, 5.537], [2.289, 2.272, 12.574], [3.774, 2.938, 21.679], [5.524, 4.054, 21.96], [0.277, 5.464, 21.478], [5.518, 5.425, 23.429], [2.059, 9.467, 19.788], [7.383, 0.268, 19.318], [7.333, 5.578, 19.338], [7.277, 1.471, 23.07], [7.275, 0.215, 21.488], [7.151, 1.822, 18.187], [2.023, 10.675, 23.442], [8.929, 2.785, 18.333], [7.272, 8.188, 21.671], [5.528, 9.855, 19.695], [2.894, 4.44, 17.426], [3.213, 4.279, 14.351], [2.28, 8.469, 14.058], [3.637, 0.264, 19.337], [0.186, 5.386, 19.382], [1.928, 2.677, 14.487], [3.762, 5.465, 21.478], [1.8, 2.827, 17.959], [9.028, 4.053, 21.963], [9.021, 5.428, 23.43], [2.011, 4.367, 19.812], [2.212, 7.59, 15.898], [9.03, 10.676, 23.44], [5.525, 10.676, 23.443], [5.522, 9.306, 21.97], [3.797, 5.234, 19.042], [3.771, 0.214, 21.486], [3.583, 9.712, 17.586], [0.277, 2.938, 21.681], [3.768, 6.716, 23.064], [2.025, 4.056, 21.967], [0.262, 0.296, 19.323], [0.276, 0.216, 21.482], [0.27, 8.19, 21.674], [5.528, 2.618, 23.489], [2.017, 7.868, 23.493], [9.051, 1.438, 19.828], [10.626, 4.074, 17.912], [3.974, 1.704, 17.962], [3.776, 1.469, 23.07], [5.569, 4.551, 19.842], [8.524, 3.476, 13.707], [-0.011, 1.618, 17.794], [2.027, 2.618, 23.497], [5.522, 7.866, 23.492], [9.291, 7.808, 16.131], [7.781, 4.501, 17.611], [7.269, 6.719, 23.059], [0.325, 3.851, 14.913], [7.267, 5.464, 21.474], [2.076, 8.25, 17.763], [9.022, 9.306, 21.966], [0.276, 1.467, 23.07], [1.935, 1.516, 19.515], [4.175, 2.144, 14.767], [9.196, 8.081, 18.162], [7.278, 2.939, 21.676], [9.018, 7.868, 23.49], [8.993, 9.415, 19.774], [8.924, 4.161, 19.846], [2.02, 9.306, 21.967], [3.77, 8.189, 21.68], [9.065, 6.652, 19.634], [6.404, 6.964, 15.324], [2.021, 5.426, 23.44], [9.026, 2.619, 23.496], [8.557, 5.552, 15.102], [0.27, 6.72, 23.063], [3.975, 0.781, 16.157], [2.124, 1.791, 16.244], [0.332, 9.406, 17.848], [5.923, 4.003, 15.191], [0.363, 1.152, 14.153], [3.498, 7.131, 18.739], [7.005, 4.354, 12.897], [10.177, 5.45, 12.968], [3.156, 10.072, 14.995], [6.598, 5.312, 16.314], [8.069, 7.663, 14.807], [9.225, 1.668, 13.694], [5.255, 5.483, 17.483], [5.825, 0.36, 16.138], [8.307, 1.298, 15.419], [2.689, 5.582, 15.806], [2.206, 1.625, 9.211], [5.241, 8.198, 18.227], [0.591, 6.929, 18.252], [7.894, 9.875, 17.451]]}, "run_times": ["melt and quench of 2 cells with the learned potential PET-MAD, 64 runs (164 atoms): 2,127 to 5,883 s each on 4 vCPUs (AMD EPYC, Intel Xeon).", "r²SCAN relaxation, 125 runs (164 atoms): 100 to 627 s each on 16 vCPUs (AMD EPYC, Intel Xeon).", "HSE06 single point, 4 runs (164 atoms): 667 to 823 s each on 16 vCPUs (AMD EPYC, Intel Xeon)."]}